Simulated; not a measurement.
{"material": "amorphous Ti₆₄Si₃₆ oxide", "family": "optical oxide films and glasses", "design": {"base": "Ti", "second": "Si", "second_percent": 36, "third": null, "third_percent": 0, "fourth": null, "fourth_percent": 0}, "nominal_atomic_percent": {"O": 66.67, "Si": 12.0, "Ti": 21.33}, "method": "The learned potential PET-MAD-S 1.6 cooled 6 melts of about 100 atoms (starting temperature 3400 to 3900 K) at 76 to 87 K/ps, with its pressure corrected to DFT's, to 45% of their starting temperature, and then to 300 K in a few ps. r²SCAN+rVV10 then relaxed each glass's atoms and volume at 0 K. Springs kept the hot anions from pairing. So fast a quench leaves more disorder than a real glass has, and the composition may really crystallise or unmix. VASP then calculated the cells in r²SCAN+rVV10 at one k-point, without spin. A cell counts as relaxed if no force is over 0.15 eV/Å. A learned potential proposes how the ions follow a strain or a field, and directions in which it slides are pinned. That can leave one cell's modulus a fifth too high. The moduli are Voigt's averages, an upper bound. Neighbours are counted within 1.32 times the cation's usual distance to its three nearest anions, and their means are over the cations. The mean bond length averages each kind of bond's median. The formation energy is from the elements' crystals and molecules, whose runs had their own cutoff and k-meshes, with no correction. The electrons' responses are plain r²SCAN's. The spectrum is of independent electrons on a finer mesh, with the empty bands raised by HSE06's shift. Tauc's line is fitted where α is 30,000 to 200,000 per cm, and no gap is given where it ends well below the cells' lowest transitions. The index is at 633 nm, from ε∞ in a finite field, with that spectrum's dispersion.", "check_against_measurements": {"summary": "Against measurements on dense films and bulk glasses of oxides and oxynitrides, this method's mean error, and its root-mean-square error in a change, were: density 1% low and 5% (45 cases); Young's modulus 18% low and 21% (29 cases); index 1% high and 3% (34 cases); dielectric constant κ 3% low and 37% (76 cases); Tauc gap 13% low and 23% (31 cases, and 1 with no value). Over amorphous materials of all sorts, they were 1% high and 2% for 50 bond lengths, and 1% high and 13% for 53 coordination numbers. No formation energy or thermal conductivity was compared.", "properties": {"density": {"bar": "met", "least_change_taken_as_resolved": "12%"}, "Young's modulus": {"bar": "missed, with an error in a change of 21% (23% among films), against a bar of 11% and 64% for predicting no change", "least_change_taken_as_resolved": "26%"}, "refractive index": {"bar": "missed, with an error in a change of 4.1% among films, against a bar of 3.5% and 19% for predicting no change", "least_change_taken_as_resolved": "7%"}, "dielectric constant κ": {"bar": "missed, with an error in a change of 37% (45% among films), against a bar of 15% and 90% for predicting no change", "least_change_taken_as_resolved": "57%"}, "Tauc gap": {"bar": "missed, with an error in a change of 23%, against a bar of 9% and 39% for predicting no change", "least_change_taken_as_resolved": "26%"}, "mean bond length": {"bar": "missed, with an error in a change of 2.7% among films, against a bar of 2% and 22% for predicting no change", "least_change_taken_as_resolved": "4%"}, "mean coordination number": {"bar": "missed, with an error in a change of 13% (15% among films), against a bar of 10% and 69% for predicting no change", "least_change_taken_as_resolved": "17%"}}}, "density_g_per_cm3": {"mean": 3.217, "standard_error": 0.015, "cells": 6}, "youngs_modulus_gpa": {"mean": 93.21, "standard_error": 3.057, "cells": 6}, "refractive_index": {"mean": 2.016, "standard_error": 0.005, "cells": 4}, "static_dielectric_constant": {"mean": 13.533, "standard_error": 0.633, "cells": 4}, "tauc_gap_ev": {"mean": 4.271, "standard_error": 0.067, "cells": 4}, "mean_coordination": {"mean": 4.825, "standard_error": 0.041, "cells": 6}, "mean_bond_length_angstrom": {"mean": 1.828, "standard_error": 0.008, "cells": 6}, "formation_energy_ev_per_atom": {"mean": -3.151, "standard_error": 0.003, "cells": 6}, "reuss_lower_bound_on_youngs_modulus_gpa": 87.666, "neighbours": {"O": {"Si": {"number": 0.722, "median_distance_angstrom": 1.625}, "Ti": {"number": 1.69, "median_distance_angstrom": 1.915}}, "Si": {"O": {"number": 4.014, "median_distance_angstrom": 1.625}}, "Ti": {"O": {"number": 5.281, "median_distance_angstrom": 1.915}}}, "spectrum": {"note": "Near and below the gap it includes the defect states that so fast a quench leaves.", "photon_energy_ev": [3.3, 3.8, 4.3, 4.8, 5.3, 5.8, 6.3, 6.8, 7.3], "epsilon_2": [0.0, 0.0, 0.054, 0.792, 2.767, 4.405, 4.532, 4.153, 3.76]}, "notes_on_the_results": {"remarks": ["HSE06's highest filled and lowest empty levels at Γ, which may be a defect's, lie 4.05, 4.15, 4.25, 4.36 eV apart in the cells. It puts the six levels on each side of the gap 1.23 eV further apart, on average, than r²SCAN does.", "Tauc's line is fitted to the cells' mean r²SCAN spectrum of independent electrons, raised by that much, where α is 30,000 to 200,000 cm⁻¹. α first reaches 10,000 cm⁻¹ at 4.40 eV and 100,000 cm⁻¹ at 4.90 eV.", "The cells' own indices are 2.028, 2.017, 2.012, 2.006, and those cells' mean density is 3.228 g/cm³."]}, "run_times": ["melt and quench on the learned potential PET-MAD-S 1.6 (with VASP's single points, to correct its pressure), 6 runs (99 to 102 atoms): 3,462 to 10,474 s each on 4 vCPUs (AMD EPYC, Intel Xeon).", "r²SCAN+rVV10 relaxation in VASP, 6 runs (99 to 102 atoms): 410 to 3,912 s each on 16 vCPUs (AMD EPYC, Intel Xeon).", "r²SCAN response to a field in VASP, 4 runs (99 to 102 atoms): 877 to 2,143 s each on 16 vCPUs (AMD EPYC, Intel Xeon).", "r²SCAN+rVV10 force constants in VASP, 4 runs (99 to 102 atoms): 906 to 2,073 s each on 16 vCPUs (AMD EPYC).", "r²SCAN+rVV10 elastic constants in VASP, 6 runs (99 to 102 atoms): 883 to 2,873 s each on 16 vCPUs (AMD EPYC, Intel Xeon).", "HSE06 levels in VASP, 4 runs (99 to 102 atoms): 209 to 266 s each on 16 vCPUs (AMD EPYC, Intel Xeon).", "r²SCAN optical spectrum in VASP, 4 runs (99 to 102 atoms): 674 to 1,056 s each on 16 vCPUs (AMD EPYC)."]}